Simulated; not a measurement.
{"formula": "BaGa2Te4", "space_group": "Cccm", "property": "effective masses", "method": {"name": "r²SCAN+rVV10 without spin–orbit coupling or phonons, as the bare bands' conductivity masses, averaged over each edge's carriers at 300 K", "program": "The DFT code and BoltzTraP2 26.3.1", "known_error": "In our tests against HSE06 with spin–orbit coupling, r²SCAN's mean masses were 8% off for the electrons of 12 semiconductors and 13% off for the holes of nine, which were mostly too light."}, "notes": ["A carrier's mass is the harmonic mean over directions.", "The distance to the next band is the least at one k-point, among the states within 0.1 eV of the edge.", "Spin–orbit coupling on its heavy atoms can change the masses markedly.", "Spin–orbit coupling splits a degenerate valence top, and can make the holes' density-of-states mass lighter.", "Coordinates of k are in the reciprocal axes of the conventional cell.", "The remaining notes are on the crystal's structure and ground state.", "Without spin–orbit coupling, a narrow gap in r²SCAN+rVV10 of a compound of Sb, Te, Hg or Tl can be too wide as well as too narrow.", "With spin–orbit coupling a gap in r²SCAN+rVV10 is usually too narrow, so it needn't be nearer the real one than the gap without."], "caution": "Some of these results are doubtful; see the notes after them.", "structure": {"cell": {"a": 6.743, "b": 12.023, "c": 12.06}, "sites": [["Ba", "4a", 0, 0, 0.25], ["Ga", "8l", 0.0007, 0.2551, 0], ["Te", "8k", 0.25, 0.25, 0.1686], ["Te", "8l", 0.2433, 0.9186, 0]], "relaxed_in": "r²SCAN+rVV10", "starting_structure": "a calculated one from the Alexandria database"}, "values": {"electron_mass_mₑ": 0.26, "electron_masses_by_direction_mₑ": {"along a": 0.25, "along c": 0.26, "along b": 0.26}, "electron_density_of_states_mass_mₑ": 0.25, "effective_density_of_conduction_states_at_300_K_per_cm3": 3.2e+18, "conduction_bottom_at": "zone-boundary point k = (0, 1, 0)", "distance_to_the_next_conduction_band_eV": 1.34, "hole_mass_mₑ": 0.77, "hole_masses_by_direction_mₑ": {"along b": 0.68, "along a": 0.75, "along c": 0.95}, "hole_density_of_states_mass_mₑ": 2.2, "effective_density_of_valence_states_at_300_K_per_cm3": 8.1e+19, "valence_top_at": "zone-boundary point k = (0, 0, 0.5)", "distance_to_the_next_valence_band_eV": 0.0}, "ground_state": {"method": "r²SCAN+rVV10", "program": "dft", "energy_above_hull_meV_per_atom": 0, "magnetic_order": "none"}, "notes_on_the_results": {"notes": ["Two bands meet at the valence top, to within 5 meV.", "HSE06 puts the valence top at Γ, so the holes' masses may differ from these.", "With spin–orbit coupling the valence top is at Γ, so the holes' masses may differ from these."]}, "run_times": {"this_property": ["r²SCAN+rVV10 single point with band energies, 6 runs (14 atoms, 48 k-points): from 11 s (bands at 26 k-points) to 45 s (bands at 320 k-points) on 16 vCPUs (AMD EPYC), summing to 2.8 min.", "r²SCAN+rVV10 single point with band energies (14 atoms, 48 k-points, bands at 1 k-point): 20 s on 4 vCPUs (AMD EPYC).", "BoltzTraP2, band interpolation and Boltzmann transport (14 atoms, 5 bands, 635 irreducible k-points): 12 s on 4 vCPUs (AMD EPYC).", "Together these used 47 vCPU-minutes."]}}